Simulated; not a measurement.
{"formula": "CaMoO4", "space_group": "I4_1/a", "property": "the elastic constants, and the bulk, shear and Young's moduli", "method": {"name": "small strains, starting from the crystal as relaxed in revTPSS", "program": "VASP 6.6.1", "run_in": "revTPSS", "as_run": ["VASP strained the relaxed crystal, in revTPSS."], "in_general": "The cell is strained slightly along each independent direction, its atoms are relaxed, and the elastic constants are read from the stresses, in the ground state's own method and magnetic order. The moduli are Hill's means for a dense polycrystal at 0 K. They say how a perfect crystal gives at first, and nothing of when it yields or breaks. Our DFT code, VASP or ABINIT gives the forces and stresses, and our own scripts fit the constants to them. Outside our DFT code they also relax the atoms, and they correct VASP's stress for its cutoff."}, "notes": ["VASP strained the relaxed crystal, in revTPSS."], "structure": {"origin_choice": 2, "cell": {"a": 5.24, "c": 11.39}, "sites": [["Ca", "4a", 0, 0.25, 0.125], ["Mo", "4b", 0, 0.25, 0.625], ["O", "16f", 0.1514, 0.0073, 0.7103]], "relaxed_in": "revTPSS", "starting_structure": "a measured one from the Crystallography Open Database"}, "values": {"bulk_modulus_in_GPa": 78, "shear_modulus_in_GPa": 36, "Young's_modulus_in_GPa": 95}, "notes_on_the_results": {"notes": ["Elastic constants in GPa (atoms relaxed under strains of about 1%, x along a and y in the plane of a and b): C₁₁ = 139, C₁₂ = 61.1, C₁₃ = 45.2, C₃₃ = 123, C₄₄ = 33.0, C₆₆ = 40.8, C₁₆ = −15.7.", "A polycrystal, by Hill's mean: bulk modulus 77.7 GPa, shear modulus 36.4 GPa, Young's modulus 94.5 GPa, Poisson's ratio 0.30."]}, "run_times": {"this_calculation": ["The learned potential PET-OMat, finite-difference Hessian to precondition DFT's relaxation, 5 runs (12 atoms): 11 to 13 s each on 4 vCPUs (AMD EPYC), summing to 60 s.", "VASP, revTPSS relaxation in a fixed cell for the elastic constants, 5 runs (12 atoms, 128 k-points): from 1.8 min (1 step) to 9.8 min (4 steps) on 16 vCPUs, summing to 27 min.", "Together these used 7.3 vCPU-hours."]}}